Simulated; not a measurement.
{"formula": "Zr2CoPdCu", "space_group": "P2_1/m", "property": "relaxed structure and formation energy", "method": {"name": "r²SCAN", "program": "dft", "known_error": "On magnetic metals in our tests, it missed measured formation enthalpies by 0.08 eV per atom and volumes by 2% on average. Its competing phases and elements may have used any of our builds. Put on one zero, their energies agreed within 0.13 meV per atom in nine of ten, but about one magnetic run in fifty ended in another state."}, "notes": ["A learned potential took the relaxation's first steps, and DFT finished it. No distortion of lower symmetry was looked for, except any that an order of spins or orbitals brings, so the crystal may be unstable against one.", "The hull is built from a list of measured and predicted phases of these elements, in the same method. Most of those were relaxed by a learned potential and then loosely by DFT, which in a few left the potential's cell as it was.", "In our tests the cohesive energies of 22 transition metals missed by 0.4 eV per atom on average, and a compound carries its elements' errors in proportion.", "The states at the Fermi level are averaged over about 0.1 eV.", "A label such as Zr1 counts that element's sites, in the structure's order.", "Our list of phases has no other structure of this formula, so none was compared.", "r²SCAN puts the magnetic metals Cr, Fe and Co too low in energy beside many of their compounds, so one that has been made can seem unstable, most of all where that element is among its competing phases. In our tests, the formation energies of CoSb, Co₂P, Zr₂Co, HfCo₂, FeGe, FeSi and Cr₃Si lay about 0.1 to 0.2 eV per atom above measured ones, but those of Pt's alloys with Cr or Fe (CrPt₃, FePt, FePt₃ and Fe₃Pt) lay about as far below.", "r²SCAN can give a metal moments that are too large, or that the real one lacks, and can choose the wrong order."], "values": {"formation_energy_eV_per_atom": -0.329, "energy_above_hull_meV_per_atom": 105, "cohesive_energy_eV_per_atom": 5.15, "band_gap_eV": 0.0, "states_at_fermi_level_per_eV_per_atom": 0.71, "unenhanced_sommerfeld_coefficient_mJ_per_K2_per_mol_of_atoms": 1.67, "density_g_per_cm3": 8.23, "volume_Å3_per_atom": 16.61, "magnetic_order": "antiferromagnetic", "kind_of_order_is_decided_in_this_method": true, "net_moment_μB_per_formula_unit": 0.0, "dimensions_of_bonding": 3, "is_polar": false, "nearest_neighbours_Å": {"Co–Co": 2.37, "Co–Cu": 2.48, "Zr–Co": 2.62, "Pd–Cu": 2.68}, "neighbours": {"Zr1": "3 Co (2 at 2.62 and 1 at 2.66 Å), 3 Pd (2 at 2.75 and 1 at 2.93 Å), 3 Cu (2 at 2.97 and 1 at 3.25 Å) and 6 Zr at 3.14 to 3.73 Å", "Zr2": "3 Co (2 at 2.64 and 1 at 2.74 Å), 3 Pd (2 at 2.76 and 1 at 2.93 Å), 3 Cu (1 at 2.94 and 2 at 2.99 Å) and 6 Zr at 3.14 to 3.73 Å", "Co": "2 Co at 2.37 Å, 1 Cu at 2.48 Å and 6 Zr at 2.62 to 2.74 Å", "Pd": "3 Cu (1 at 2.68 and 2 at 2.69 Å) and 6 Zr (2 at 2.75, 2 at 2.76 and 2 at 2.93 Å)", "Cu": "1 Co at 2.48 Å, 2 Cu at 2.67 Å, 3 Pd (1 at 2.68 and 2 at 2.69 Å) and 6 Zr at 2.94 to 3.25 Å [cuboctahedron]"}, "shortest_distances_of_other_pairs_Å": {"Co–Pd": 3.39, "Pd–Pd": 3.87}, "lowest_mixture_of_other_formulas": [{"formula": "ZrCo", "space_group": "Pm-3m", "share_of_atoms": 0.4, "formation_energy_eV_per_atom": -0.318, "structure_is_from": "the Materials Project"}, {"formula": "ZrPd", "space_group": "Cmcm", "share_of_atoms": 0.3, "formation_energy_eV_per_atom": -0.68, "structure_is_from": "the Materials Project"}, {"formula": "ZrPdCu4", "space_group": "F-43m", "share_of_atoms": 0.3, "formation_energy_eV_per_atom": -0.342, "structure_is_from": "OQMD"}], "energy_above_that_mixture_meV_per_atom": 105}, "structure": {"cell": {"a": 6.491, "b": 3.87, "c": 7.067, "beta": 110.67}, "sites": [["Zr", "2e", 0.022, 0.25, 0.2031], ["Zr", "2e", 0.6357, 0.25, 0.3727], ["Co", "2e", 0.0781, 0.25, 0.5949], ["Pd", "2e", 0.6785, 0.25, 0.8], ["Cu", "2e", 0.3485, 0.25, 0.9451]], "relaxed_in": "r²SCAN", "before_relaxation": {"source": "a calculated one from the Alexandria database", "space_group": "P2_1/m", "cell": {"a": 6.5, "b": 3.935, "c": 7.042, "beta": 109.82}, "sites": [["Zr", "2e", 0.024, 0.25, 0.2054], ["Zr", "2e", 0.6406, 0.25, 0.3764], ["Co", "2e", 0.0826, 0.25, 0.6017], ["Pd", "2e", 0.677, 0.25, 0.7972], ["Cu", "2e", 0.3469, 0.25, 0.9483]]}}, "notes_on_the_results": {"notes": ["The formation energy is relative to ω-Zr (lower in r²SCAN than its usual form), ferromagnetic fcc Co (lower in r²SCAN than its usual form), fcc Pd (ferromagnetic in r²SCAN, unlike the real metal; the moments lower that metal by about 10 meV per Pd atom) and fcc Cu."]}, "run_times": {"relaxation_and_ground_state": ["The learned potential PET-OMat, first guess at the structure, which DFT may not use (10 atoms): 10 s on 4 vCPUs (AMD EPYC).", "r²SCAN single point, 2 runs (10 atoms): 21 s (200 k-points, light settings) and 41 s (54 k-points, spin-polarised) on 4 vCPUs (Intel Xeon).", "r²SCAN single point, 18 runs (spin-polarised): from 12 s (10 atoms, 210 k-points, light settings) to 1.9 min (40 atoms, 60 k-points, light settings) on 16 vCPUs (Intel Xeon), summing to 13 min.", "r²SCAN relaxation (10 atoms, 240 k-points, spin-polarised, 8 steps): 2.0 min on 16 vCPUs (Intel Xeon).", "r²SCAN single point, 4 runs (spin-polarised, light settings): from 87 s to 6.6 min (both of those: 20 atoms, 100 k-points) on 16 vCPUs (Intel Xeon), summing to 16 min.", "r²SCAN single point with band energies (20 atoms, 280 k-points, bands at 231 k-points, spin-polarised): 2.3 min on 16 vCPUs (Intel Xeon).", "Together these used 8.9 vCPU-hours."]}}